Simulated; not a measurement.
{"formula": "Ba6Bi2NSe", "space_group": "P2_1/c", "property": "magnetic ground state among collinear orders", "method": {"name": "r²SCAN+rVV10", "program": "dft", "known_error": "On metals with no moment on V to Ni or in an f shell in our tests, it told rightly whether a magnet has a net moment or is an antiferromagnet in 4 of 7, gave moments to 7 of 18 that have no magnetic order, and made weak magnets' moments several times too large. Its competing phases and elements may have used any of our builds. Put on one zero, their energies agreed within 0.13 meV per atom in nine of ten, but about one magnetic run in fifty ended in another state."}, "notes": ["The values with spin–orbit coupling rest on a further run, with no atom moved and the spins started along c. All the others leave it out.", "The polarisation is averaged over about 0.1 eV."], "caution": "Some of these results are doubtful; see the notes after them.", "values": {"magnetic_order": "ferromagnetic", "kind_of_order_is_decided_in_this_method": false, "net_moment_μB_per_formula_unit": 0.9, "magnetisation_T": 0.027, "spin_polarisation_at_fermi_level_percent": 77, "with_spin_orbit": {"net_spin_moment_μB_per_formula_unit": 0.9}, "without_it_on_the_same_k_points": {"net_spin_moment_μB_per_formula_unit": 0.89}, "list_of_orders": [{"order": "parallel spins", "energy_meV_per_magnetic_atom": 0}, {"order": "no moments", "energy_meV_per_magnetic_atom": 2.9}]}, "structure": {"cell": {"a": 7.769, "b": 8.682, "c": 13.831, "beta": 124.01}, "sites": [["Ba", "4e", 0.1238, 0.2169, 0.4532], ["Ba", "4e", 0.2472, 0.6773, 0.4545], ["Ba", "4e", 0.3183, 0.0274, 0.2295], ["Bi", "4e", 0.2103, 0.0801, 0.7476], ["N", "2a", 0, 0, 0], ["Se", "2d", 0.5, 0, 0.5]], "relaxed_in": "r²SCAN+rVV10", "starting_structure": "a calculated one from the Alexandria database"}, "ground_state": {"method": "r²SCAN+rVV10", "program": "dft", "energy_above_hull_meV_per_atom": 102}, "notes_on_the_results": {"notes": ["By their coarse meshes of k-points, the list's energies can be several meV off.", "The magnetic order is undecided, since the lowest states are too close to rank with confidence. One of them has no moments, and the values are for another. The moment lies between the atoms. DFT often gives a metal weak moments that the real one lacks, so this one's may not be real.", "No state is clearly lower than this one, of those found from eight collinear starts. The list's distances and energies, per Ba, are from rougher runs with fewer k-points, on the structure relaxed from parallel spins. With the two compared states relaxed and with the full k-points, the best other state lies 2.1 meV per Ba higher. Most of the moment lies outside the spheres of the atoms that count as magnetic, so these energies aren't couplings between those atoms' spins. One rougher run, whose opposed spins are slight within the atomic spheres, ended 0.8 meV per Ba above parallel spins, and isn't counted among the other states.", "It isn't a half-metal: the minority spin has a gap of 1.38 eV, but the Fermi level lies 0.28 eV above it."]}}